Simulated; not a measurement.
{"formula": "NbCoNi", "space_group": "Cmcm", "property": "altermagnetism and spin splitting", "method": {"name": "r²SCAN", "program": "dft", "known_error": "Its classing of a given order agreed with a second analysis for all 137 antiferromagnets in our tests, so it is as sure as the calculated order and structure."}, "notes": ["The remaining notes are on the crystal's structure and ground state.", "r²SCAN puts the magnetic metals Cr, Fe and Co too low in energy beside many of their compounds, so one that has been made can seem unstable, most of all where that element is among its competing phases.", "r²SCAN can give a metal moments that are too large, or that the real one lacks, and can choose the wrong order."], "caution": "The crystal's structure or ground state is in some doubt; see the notes after the results.", "values": {"is_altermagnet": false, "largest_spin_moment_within_a_sphere_μB": 1.55}, "structure": {"cell": {"a": 3.402, "b": 11.673, "c": 3.939}, "sites": [["Nb", "4c", 0, 0.0947, 0.25], ["Co", "4c", 0, 0.4167, 0.25], ["Ni", "4c", 0, 0.7563, 0.25]], "relaxed_in": "r²SCAN", "starting_structure": "a calculated one from the Alexandria database"}, "ground_state": {"method": "r²SCAN", "program": "dft", "energy_above_hull_meV_per_atom": 58, "magnetic_order": "antiferromagnetic"}, "notes_on_the_results": {"notes": ["In the calculated order, spins are opposed in all of the Co–Co pairs at 2.77 Å and in all at 3.40 Å. The real crystal's pattern can be another.", "It isn't an altermagnet, since a translation takes one spin's atoms to the other's, which makes the two spins' bands the same at every k-point. None of the orders that were searched is one.", "The remaining notes are on the crystal's structure and ground state.", "In its magnetic order, a distortion strains the crystal by up to 0.2%, which is averaged out in the structure that is given."]}}